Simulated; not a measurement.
{"material": "amorphous In₂O₃", "defect": "Mo in place of In", "method": "These results are calculated by density functional theory, in the hybrid HSE06 unless a key names another functional. The film is modelled by 6 periodic cells, with no surface, which were chosen from 8 for a low energy and a wide gap. First the learned potential PET-MAD-S 1.6 quenched them from the melt at about 60 K/ps, with springs to keep hot anions from pairing. r²SCAN then aged each by keeping whichever of over 100 local disturbances lowered it, and r²SCAN+rVV10 relaxed it to zero stress. Plain r²SCAN then relaxed its atoms once more. Each site is a random In atom of a cell. The film only relaxes about the defect, and isn't melted or annealed with it, so an impurity that was there during growth may be bonded otherwise. Our plane-wave PAW DFT code relaxed each charge at fixed volume and spin, first in r²SCAN (500 eV) from distorted starts and from the neighbouring charges' structures, and then in HSE06 (450 eV) from the best of those, at the k-point (¼, ¼, ¼), with Γ too for the band edges. Spin–orbit coupling and zero-point motion are left out. Charged cells have Kumagai and Oba's correction, and vertical levels that of Gake et al., both in our own code, with the film's dielectric constants from perturbation theory in r²SCAN, at Γ in one to three of its cells.", "known_error": "In our tests, mostly on vacancies, H and main-group guests in oxides and nitrides, a site's thermodynamic level in HSE06 moved by 0.05 eV in VASP at the same structures (root mean square), by 0.2 in a cell four times as large, and by 0.2 with 60% more starts, which moved a mean of six sites by 0.1. Most hardly moved, and a few by 1 eV or more. Those starts moved HSE06's vertical levels by 0.4 eV, and formation energies in both HSE06 and r²SCAN by 0.2, apart from two sites in Si₃N₄. Where we compared them, HSE06's gaps of such cells lay from about 1.5 eV under measured ones (SiO₂ and AlN) to about 1 over (Nb₂O₅), so whether a level near an edge is in a real film's gap isn't settled.", "check_against_measurements": "In HSE06, eleven vertical levels in amorphous oxides were 0.9 eV from measured absorption, photoemission and detrapping energies (root mean square), which misses our bar of 0.6, though an absorption also has the attraction that these leave out. The error in a change was 1.2 eV, against 2.1 for predicting none. HSE06's thermodynamic levels in two silicate glasses failed against redox potentials in melts: under 80% of pairs were in order, and changes were worse than predicting none. A melt compensates each charge and these cells don't, and the errors follow the defect's charge, by about 1 eV for each unit.", "definitions": "A level is the Fermi level at which two relaxed charges are equal in energy, whatever barrier lies between them. A vertical level keeps the atoms of its first charge, and has no attraction between electron and hole. Each method's edges are its own highest filled and lowest empty levels of the same cell with nothing added. They can be tail states, and they and the film's own traps can lie on the miscoordinated atoms that a fast quench leaves. U is the level at which a charge gains an electron less that at which it loses one. It is given only at sites where every carrier is on or beside the defect, and the spin on the Mo changes in both steps with no bond between anions made or broken, so its mean needn't be the difference of the mean levels. A carrier counts as spread if under about half of it lies in a sphere of 15 atoms' volume. So small a cell can't hold a shallow, hydrogen-like state. A state with no unpaired electron is spin-restricted. Each method has its own state of each charge, which is the lowest that it found, except that one with a spread carrier has to be 0.7 eV lower to count, and one with a carrier trapped elsewhere 0.5 eV. Charges that weren't tried can be lower, as the film itself can trap further carriers. A bond is any contact within 0.45 Å of the covalent radii's sum that no third atom bridges at over 80°. Formation energies have the Fermi level at the method's own valence edge, and exchange atoms with bcc Mo and tetragonal In. They leave out what the glass itself gained, where undoing the defect shows a gain. If the Mo held all the change, its formal valence would be the charge plus 3. An atom's spin or share is that in its Voronoi cell.", "charges_tried": ["+3", "+2", "+1", "0", "−1"], "site": "3 of 6", "place_angstrom": [1.09, 5.48, 7.4], "bonds_of_the_In_that_was_there_in_r2scan": "O at 2.11, O at 2.12, O at 2.13, O at 2.25, O at 2.29, O at 2.33 Å", "the_host_cells_atoms_by_number_of_bonds_in_r2scan": {"In": {"5": 12, "6": 27, "7": 3}, "O": {"3": 9, "4": 54}}, "structure_before_relaxing_made_from_the_r2scan_host": {"lattice_angstrom": [[11.157, -0.24, 0.018], [-0.244, 11.034, -0.193], [0.017, -0.194, 11.084]], "positions_angstrom": {"In1": [0.47, 8.95, 3.51], "In2": [3.55, 8.64, 10.26], "In3": [9.21, 4.5, 9.95], "In4": [7.95, 6.46, 6.85], "In5": [1.01, 10.67, 9.83], "In6": [0.74, 6.39, 1.38], "In7": [0.86, 4.03, 4.41], "In8": [8.56, 1.21, 9.35], "In9": [11.67, 1.39, 7.48], "In10": [6.11, 6.5, 10.21], "In11": [6.25, 3.25, 8.93], "In12": [3.61, 3.58, 2.26], "In13": [5.99, 6.28, 3.59], "In14": [4.14, 3.35, 5.49], "In15": [9.55, 10.64, 0.84], "In16": [5.46, 0.88, 3.47], "In17": [9.49, 3.65, 6.98], "In18": [9.84, 6.18, 4.03], "In19": [6.58, 3.97, 1.04], "In20": [2.51, 0.36, 5.22], "In21": [7.52, 0.49, 6.23], "In22": [6.46, 9.7, 0.56], "In23": [8.75, 7.3, 1.02], "In24": [5.17, 8.95, 5.55], "In25": [7.95, 8.87, 3.91], "In26": [1.12, 2.9, 10.88], "In27": [4.37, 0.89, 0.36], "In28": [7.74, 9.24, 8.67], "In29": [1.61, 0.7, 2.09], "In30": [5.0, 0.0, 8.32], "In31": [10.63, 7.41, 9.22], "In32": [3.22, 5.49, 10.63], "In33": [4.6, 6.03, 7.37], "In34": [2.7, 6.57, 4.72], "In35": [7.37, 3.56, 4.64], "In36": [2.17, 9.01, 7.15], "In37": [3.51, 8.71, 2.14], "In38": [9.76, 3.06, 2.04], "In39": [10.11, 0.87, 4.12], "In40": [3.2, 2.87, 8.47], "In41": [10.21, 9.56, 6.38], "O42": [4.48, 7.74, 3.77], "O43": [10.48, 7.41, 2.28], "O44": [2.34, 7.29, 11.41], "O45": [11.59, 2.15, 3.17], "O46": [0.45, 10.48, 7.79], "O47": [2.77, 2.06, 6.6], "O48": [2.87, 4.49, 3.97], "O49": [7.67, 5.64, 0.16], "O50": [9.03, -0.25, 7.83], "O51": [0.63, 6.06, 5.23], "O52": [3.76, 10.48, 6.22], "O53": [8.0, 10.67, 10.46], "O54": [8.98, 1.17, 2.35], "O55": [1.64, 1.67, 9.26], "O56": [5.71, 4.85, 5.12], "O57": [0.26, 1.12, 0.41], "O58": [8.79, 10.46, 4.99], "O59": [6.82, 1.4, 8.03], "O60": [1.27, 7.44, 8.21], "O61": [9.19, 7.98, 7.71], "O62": [7.86, 4.43, 8.14], "O63": [9.8, 8.12, 4.79], "O64": [3.57, 1.82, 3.9], "O65": [5.04, 8.04, 0.63], "O66": [2.92, 9.96, 8.8], "O67": [5.2, 10.19, 10.09], "O68": [8.83, 2.22, 5.49], "O69": [5.4, 2.26, 1.7], "O70": [1.91, 7.46, 2.98], "O71": [3.68, 7.68, 6.34], "O72": [5.12, 5.07, 2.12], "O73": [2.73, 2.16, 1.0], "O74": [2.94, 5.16, 6.44], "O75": [2.05, 4.72, 1.01], "O76": [7.92, 3.87, 2.69], "O77": [4.59, 1.72, 9.54], "O78": [6.85, 7.59, 5.31], "O79": [4.83, 3.87, 7.57], "O80": [2.47, 10.46, 0.33], "O81": [7.9, 6.83, 2.96], "O82": [4.1, 6.83, 9.28], "O83": [-0.35, 10.62, 2.59], "O84": [10.3, 5.34, 8.24], "O85": [6.23, 9.78, 7.26], "O86": [6.24, 10.34, 4.36], "O87": [10.07, 2.36, 8.57], "O88": [10.81, 4.73, 2.88], "O89": [7.68, 2.82, 10.48], "O90": [2.0, 4.4, 9.26], "O91": [10.4, 3.61, 0.18], "O92": [8.73, 5.08, 5.48], "O93": [10.6, 9.11, 10.46], "O94": [0.36, 3.59, 6.43], "O95": [6.38, 6.82, 8.09], "O96": [7.57, 8.02, 10.38], "O97": [6.04, 2.02, 5.14], "O98": [8.12, 9.28, 1.8], "O99": [5.14, -0.52, 1.96], "O100": [1.11, 9.32, 5.44], "O101": [5.18, 4.52, 10.42], "O102": [0.42, 0.77, 5.58], "O103": [10.32, 6.18, 10.9], "O104": [2.32, 10.29, 3.16], "Mo105": [1.09, 5.48, 7.4]}}, "gap_in_hse06_ev": 2.2, "gap_in_r2scan_ev": 1.2, "levels": [{"charges": "+3/+2", "above_valence_edge_in_hse06_ev": 2.23, "below_conduction_edge_in_hse06_ev": -0.03, "above_valence_edge_in_r2scan_ev": 1.85, "notes_on_hse06": ["Here it lies above the conduction edge, so charge +2 is at best metastable."]}, {"charges": "+2/+1", "above_valence_edge_in_hse06_ev": 3.06, "below_conduction_edge_in_hse06_ev": -0.86, "notes_on_hse06": ["Here it lies above the conduction edge, so charge +1 is at best metastable."]}, {"charges": "+1/0", "above_valence_edge_in_hse06_ev": null, "below_conduction_edge_in_hse06_ev": null, "notes_on_hse06": ["Here there is no value, as a carrier is spread over the cell at charge 0."]}, {"charges": "0/−1", "above_valence_edge_in_hse06_ev": null, "below_conduction_edge_in_hse06_ev": null, "notes_on_hse06": ["Here there is no value, as a carrier is spread over the cell at charge 0 and −1."]}], "vertical_levels": [{"from_charge": "+2", "to_charge": "+3", "above_valence_edge_in_hse06_ev": 0.99, "below_conduction_edge_in_hse06_ev": 1.21}, {"from_charge": "+1", "to_charge": "+2", "above_valence_edge_in_hse06_ev": 2.01, "below_conduction_edge_in_hse06_ev": 0.18}], "u_by_charge_in_hse06_ev": {"+2": 0.83}, "gained_by_the_glass_itself_in_hse06_ev": 0.07, "gained_by_the_glass_itself_in_r2scan_ev": 0.03, "states_in_hse06": [{"charge": "+3", "unpaired_electrons": 0, "lowest_of_the_charges_tried_at_fermi_levels": "throughout the gap", "formation_energy_in_r2scan_ev": -6.23, "correction_included_in_hse06_ev": 0.99, "bonds_of_the_added_Mo": "O at 1.74, O at 1.78, O at 1.82, O at 1.88, O at 1.99 Å", "unpaired_electrons_tried_in_either_method": [0], "starts": {"HSE06": 2, "r²SCAN": 8}, "largest_force_ev_per_angstrom": 0.022, "relaxed_positions_of_atoms_that_moved_over_0.15_angstrom": {"In1": [0.31, 8.75, 3.42], "In2": [3.42, 8.5, 10.36], "In4": [7.82, 6.36, 6.8], "In5": [1.09, 10.57, 10.0], "In6": [0.63, 6.21, 1.12], "In7": [1.11, 3.84, 4.4], "In8": [8.34, 1.24, 9.43], "In9": [11.06, 0.78, 7.86], "In14": [4.42, 3.31, 5.45], "In18": [9.46, 5.98, 3.72], "In20": [2.42, 0.39, 5.37], "In23": [8.71, 7.38, 0.88], "In31": [10.67, 7.68, 9.21], "In32": [3.21, 5.34, 10.64], "In34": [2.79, 6.78, 4.42], "In35": [7.5, 3.5, 4.58], "In37": [3.6, 9.05, 2.23], "In38": [9.93, 3.04, 2.12], "In39": [10.2, 0.77, 4.26], "In40": [2.96, 2.76, 8.3], "In41": [10.19, 9.19, 6.26], "O43": [10.41, 7.13, 2.13], "O44": [1.98, 7.04, 10.97], "O45": [11.74, 1.98, 3.3], "O46": [0.23, 9.89, 7.96], "O47": [2.91, 2.16, 6.36], "O48": [2.98, 4.71, 4.26], "O51": [0.82, 6.41, 5.41], "O52": [3.67, 10.38, 6.34], "O54": [9.11, 1.21, 2.49], "O55": [1.47, 1.4, 9.15], "O56": [5.88, 4.82, 5.09], "O58": [8.83, 10.33, 5.06], "O60": [1.11, 7.29, 7.98], "O63": [9.75, 7.9, 4.62], "O64": [3.74, 2.14, 3.79], "O65": [4.91, 8.11, 0.67], "O66": [2.81, 9.78, 8.88], "O70": [1.96, 7.69, 2.77], "O71": [3.62, 7.52, 6.27], "O74": [2.49, 5.09, 7.18], "O75": [2.14, 4.7, 1.22], "O76": [8.13, 4.04, 2.7], "O77": [4.45, 1.74, 9.41], "O80": [2.52, 10.33, 0.51], "O81": [7.75, 6.91, 2.83], "O84": [10.54, 5.19, 8.07], "O87": [9.94, 2.39, 8.69], "O88": [10.93, 4.62, 3.16], "O90": [2.03, 4.05, 9.56], "O91": [10.58, 3.89, 0.35], "O93": [10.63, 9.14, 10.67], "O94": [0.31, 3.94, 6.28], "O99": [5.25, -0.41, 1.94], "O102": [0.39, 0.81, 5.87], "O103": [10.16, 6.27, 10.6], "O104": [2.59, 10.6, 3.33], "Mo105": [0.87, 5.69, 7.04]}}, {"charge": "+2", "unpaired_electrons": 1, "carriers": "on or beside the defect", "formation_energy_in_r2scan_ev": -4.38, "correction_included_in_hse06_ev": 0.44, "bonds_of_the_added_Mo": "O at 1.74, O at 1.88, O at 1.91, O at 1.96, O at 2.11 Å", "atoms_with_most_spin": [{"atom": "Mo105", "spin": 0.79}], "other_minima": [{"uncorrected_energy_over_this_in_hse06_ev": 0.27, "unpaired_electrons": 1, "carriers": "some spread over the cell"}], "unpaired_electrons_tried_in_either_method": [1], "starts": {"HSE06": 3, "r²SCAN": 10}, "largest_force_ev_per_angstrom": 0.02, "relaxed_positions_of_atoms_that_moved_over_0.15_angstrom": {"In2": [3.39, 8.61, 10.34], "In9": [11.61, 1.22, 7.38], "In14": [4.42, 3.39, 5.44], "In16": [5.64, 1.01, 3.39], "In20": [2.74, 0.59, 5.13], "In28": [7.61, 9.02, 8.68], "In31": [10.98, 7.38, 9.46], "In34": [2.64, 6.87, 4.55], "In35": [7.55, 3.57, 4.59], "In37": [3.62, 8.99, 2.29], "In41": [9.95, 9.3, 6.55], "O44": [1.73, 7.18, 10.74], "O46": [0.4, 10.28, 7.6], "O47": [2.96, 2.22, 6.45], "O48": [2.96, 4.7, 4.2], "O50": [8.89, -0.45, 7.89], "O55": [1.63, 1.55, 9.09], "O56": [5.92, 4.87, 5.16], "O60": [1.02, 7.34, 7.8], "O61": [9.16, 7.77, 7.85], "O64": [3.77, 2.04, 3.83], "O65": [4.78, 8.1, 0.7], "O66": [2.8, 9.8, 8.76], "O70": [1.99, 7.61, 2.62], "O71": [3.75, 7.53, 6.34], "O74": [2.64, 5.15, 7.11], "O75": [2.13, 4.84, 1.14], "O84": [10.57, 5.06, 8.27], "O87": [10.04, 2.11, 8.45], "O90": [1.95, 4.19, 9.43], "O96": [7.39, 8.02, 10.5], "O97": [6.2, 2.06, 5.09], "O100": [1.6, 8.66, 5.1], "O102": [0.66, 0.69, 5.48], "O103": [10.14, 6.18, 10.88], "O104": [2.37, 10.5, 3.17], "Mo105": [0.94, 5.49, 7.17]}}, {"charge": "+1", "unpaired_electrons": 2, "carriers": "on or beside the defect", "correction_included_in_hse06_ev": 0.11, "bonds_of_the_added_Mo": "O at 1.88, O at 1.94, O at 1.94, O at 2.01, O at 2.18, O at 2.65 Å", "atoms_with_most_spin": [{"atom": "Mo105", "spin": 1.54}], "other_minima": [{"uncorrected_energy_over_this_in_hse06_ev": -0.34, "unpaired_electrons": 2, "carriers": "some away from the defect"}, {"uncorrected_energy_over_this_in_hse06_ev": -0.08, "unpaired_electrons": 0, "carriers": "some spread over the cell"}, {"uncorrected_energy_over_this_in_hse06_ev": 0.03, "unpaired_electrons": 0, "carriers": "some spread over the cell"}], "unpaired_electrons_tried_in_either_method": [0, 2], "starts": {"HSE06": 5, "r²SCAN": 13}, "largest_force_ev_per_angstrom": 0.042, "relaxed_positions_of_atoms_that_moved_over_0.15_angstrom": {"In2": [3.38, 8.63, 10.34], "In9": [11.69, 1.27, 7.34], "In14": [4.32, 3.41, 5.46], "In16": [5.62, 1.01, 3.4], "In20": [2.73, 0.52, 5.12], "In28": [7.66, 9.08, 8.7], "In31": [10.96, 7.34, 9.42], "In32": [3.08, 5.48, 10.56], "In34": [2.62, 6.87, 4.59], "In35": [7.52, 3.57, 4.61], "In37": [3.63, 8.98, 2.3], "In40": [3.18, 2.96, 8.34], "In41": [9.98, 9.35, 6.53], "O44": [1.75, 7.2, 10.78], "O46": [0.43, 10.31, 7.6], "O47": [2.94, 2.12, 6.48], "O48": [2.94, 4.69, 4.12], "O50": [8.92, -0.42, 7.86], "O55": [1.65, 1.59, 9.1], "O56": [5.87, 4.85, 5.11], "O60": [1.14, 7.36, 7.87], "O61": [9.15, 7.81, 7.83], "O64": [3.75, 2.03, 3.84], "O65": [4.78, 8.12, 0.7], "O70": [1.99, 7.6, 2.65], "O71": [3.75, 7.54, 6.34], "O74": [2.77, 4.96, 6.92], "O84": [10.55, 5.12, 8.32], "O87": [10.09, 2.13, 8.44], "O90": [1.93, 4.26, 9.35], "O96": [7.38, 8.02, 10.48], "O100": [1.61, 8.71, 5.11], "O102": [0.64, 0.62, 5.45], "O103": [10.15, 6.2, 10.92], "O104": [2.36, 10.49, 3.13], "Mo105": [0.99, 5.47, 7.2]}}, {"charge": "0", "unpaired_electrons": 1, "carriers": "some spread over the cell", "bonds_of_the_added_Mo": "O at 1.74, O at 1.88, O at 1.91, O at 1.96, O at 2.10 Å", "atoms_with_most_spin": [{"atom": "Mo105", "spin": 0.79}], "other_minima": [{"uncorrected_energy_over_this_in_hse06_ev": 0.1, "unpaired_electrons": 1}, {"uncorrected_energy_over_this_in_hse06_ev": 0.17, "unpaired_electrons": 1}, {"uncorrected_energy_over_this_in_hse06_ev": 0.35, "unpaired_electrons": 1}, {"uncorrected_energy_over_this_in_hse06_ev": 0.35, "unpaired_electrons": 3}, {"uncorrected_energy_over_this_in_hse06_ev": 0.56, "unpaired_electrons": 3}], "unpaired_electrons_tried_in_either_method": [1, 3], "starts": {"HSE06": 6, "r²SCAN": 15}, "largest_force_ev_per_angstrom": 0.02, "relaxed_positions_of_atoms_that_moved_over_0.15_angstrom": {"In2": [3.39, 8.6, 10.33], "In9": [11.63, 1.23, 7.38], "In10": [6.01, 6.47, 10.33], "In14": [4.41, 3.39, 5.44], "In16": [5.65, 1.01, 3.38], "In20": [2.73, 0.58, 5.12], "In28": [7.6, 9.02, 8.68], "In31": [10.95, 7.38, 9.44], "In32": [3.09, 5.45, 10.55], "In34": [2.64, 6.86, 4.55], "In35": [7.54, 3.57, 4.6], "In36": [2.13, 9.0, 7.0], "In37": [3.62, 8.98, 2.28], "In41": [9.96, 9.31, 6.54], "O44": [1.73, 7.18, 10.73], "O46": [0.41, 10.28, 7.6], "O47": [2.94, 2.22, 6.45], "O48": [2.96, 4.69, 4.19], "O50": [8.9, -0.45, 7.9], "O51": [0.68, 5.98, 5.35], "O55": [1.63, 1.54, 9.09], "O56": [5.91, 4.89, 5.18], "O60": [1.02, 7.34, 7.8], "O61": [9.18, 7.78, 7.86], "O64": [3.77, 2.03, 3.82], "O65": [4.8, 8.08, 0.69], "O66": [2.81, 9.81, 8.76], "O70": [1.99, 7.59, 2.62], "O71": [3.76, 7.54, 6.34], "O74": [2.65, 5.16, 7.09], "O75": [2.13, 4.83, 1.12], "O84": [10.57, 5.07, 8.28], "O87": [10.05, 2.12, 8.46], "O90": [1.93, 4.2, 9.39], "O96": [7.4, 8.02, 10.51], "O97": [6.19, 2.06, 5.11], "O100": [1.6, 8.65, 5.09], "O102": [0.65, 0.68, 5.47], "O103": [10.14, 6.18, 10.88], "O104": [2.34, 10.48, 3.16], "Mo105": [0.94, 5.48, 7.18]}}, {"charge": "−1", "unpaired_electrons": 2, "carriers": "some spread over the cell", "bonds_of_the_added_Mo": "O at 1.90, O at 1.94, O at 1.95, O at 2.02, O at 2.17, O at 2.52 Å", "atoms_with_most_spin": [{"atom": "Mo105", "spin": 1.56}], "other_minima": [{"uncorrected_energy_over_this_in_hse06_ev": 0.38, "unpaired_electrons": 4}], "unpaired_electrons_tried_in_either_method": [0, 2, 4], "starts": {"HSE06": 5, "r²SCAN": 18}, "largest_force_ev_per_angstrom": 0.034, "relaxed_positions_of_atoms_that_moved_over_0.15_angstrom": {"In2": [3.38, 8.62, 10.33], "In9": [11.72, 1.27, 7.33], "In14": [4.27, 3.42, 5.46], "In16": [5.61, 1.01, 3.41], "In20": [2.72, 0.51, 5.12], "In28": [7.66, 9.08, 8.7], "In31": [10.95, 7.35, 9.39], "In32": [3.06, 5.48, 10.51], "In34": [2.61, 6.86, 4.6], "In37": [3.62, 8.96, 2.29], "In41": [9.99, 9.36, 6.52], "O44": [1.75, 7.2, 10.78], "O46": [0.44, 10.31, 7.61], "O47": [2.89, 2.11, 6.49], "O48": [2.92, 4.69, 4.08], "O50": [8.93, -0.42, 7.87], "O51": [0.69, 5.98, 5.37], "O55": [1.66, 1.59, 9.12], "O60": [1.17, 7.33, 7.89], "O61": [9.18, 7.81, 7.84], "O64": [3.72, 2.02, 3.84], "O65": [4.79, 8.09, 0.69], "O70": [1.98, 7.57, 2.65], "O74": [2.81, 4.97, 6.84], "O84": [10.54, 5.12, 8.3], "O87": [10.1, 2.12, 8.45], "O90": [1.9, 4.29, 9.27], "O96": [7.39, 8.01, 10.48], "O100": [1.6, 8.69, 5.11], "O102": [0.62, 0.6, 5.45], "O103": [10.15, 6.19, 10.9], "O104": [2.33, 10.46, 3.13], "Mo105": [1.01, 5.44, 7.21]}}]}